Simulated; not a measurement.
{"formula": "CaMg2(PO4)2", "space_group": "P-3", "property": "phonon spectrum", "method": {"name": "harmonic phonons by finite displacements in r²SCAN", "program": "The DFT code for the forces and phonopy 4.13 for the interpolation, with our own scripts for the force constants and sums", "known_error": "In our tests of r²SCAN on insulators without moments, the highest optical frequency at Γ, without any longitudinal shift, was typically 1.3% from the measured one (91 crystals) and the entropy at 298 K 1.2% (62), with nine in ten within about 6 and 4%, but one soft polar mode was 30% too low."}, "notes": ["The force constants are from frozen waves at 4 distinct wavevectors, on a superlattice that is at least 10 Å across.", "The LO–TO splitting is from Born charges and ε∞ found by perturbation theory with r²SCAN.", "The optical frequencies at Γ are without the shift of the longitudinal modes.", "The sums over the modes are given whether or not the crystal survives to each temperature, and leave out anharmonicity and thermal expansion.", "An instability between the calculated wavevectors could be missed, as could a weak one to a uniform strain.", "The Debye temperature is that of a Debye spectrum with the same mean frequency, and can lie far from the usual one, which rests on the sound waves.", "The dispersion's lines are in the reciprocal axes of the conventional cell, and run from Γ up to the wave that doubles the primitive cell. A point with * is interpolated, which is least sure for the lowest branches, and can make a real mode imaginary. At ζ = 0 the longitudinal modes have their shift for that direction.", "The remaining notes are on the crystal's structure and ground state.", "The gap in r²SCAN is typically 20 to 30% too narrow, by our tests."], "structure": {"cell": {"a": 5.152, "c": 7.576}, "sites": [["Ca", "1a", 0, 0, 0], ["Mg", "2d", "1/3", "2/3", 0.2958], ["P", "2d", "1/3", "2/3", 0.7439], ["O", "2d", "1/3", "2/3", 0.5448], ["O", "6g", 0.0411, 0.3946, 0.8137]], "relaxed_in": "r²SCAN", "starting_structure": "a calculated one, made by putting other elements into a structure from the Materials Project or the Crystallography Open Database and relaxing it with the learned potential PET-OMat"}, "values": {"has_imaginary_modes": false, "highest_frequency_cm-1": 1267, "optical_frequencies_at_gamma_cm-1": [91, 91, 101, 101, 180, 180, 190, 204, 204, 220, 296, 338, 345, 345, 361, 362, 362, 449, 472, 472, 482, 482, 592, 592, 595, 595, 604, 680, 961, 969, 995, 995, 1004, 1004, 1178, 1197], "highest_longitudinal_frequency_at_gamma_cm-1": 1267, "frequencies_at_zone_boundary_cm-1": {"A": [46, 46, 84, 84, 128, 128, 129, 145, 145, 157, 216, 216, 239, 292, 335, 351, 351, 356, 356, 383, 476, 476, 479, 479, 484, 593, 593, 595, 595, 629, 684, 968, 971, 995, 995, 1004, 1004, 1197, 1267], "L": [57, 101, 109, 115, 143, 143, 149, 153, 167, 183, 212, 215, 253, 271, 278, 331, 338, 357, 357, 409, 446, 466, 467, 495, 498, 593, 604, 607, 610, 629, 642, 963, 967, 1014, 1016, 1042, 1065, 1181, 1182], "M": [71, 98, 101, 114, 134, 141, 144, 166, 172, 193, 215, 220, 251, 262, 292, 331, 340, 342, 354, 406, 445, 460, 472, 488, 491, 595, 598, 612, 614, 632, 650, 964, 966, 1012, 1016, 1053, 1077, 1169, 1175]}, "dispersion_cm-1": {"(ζ, 0, 0)": {"ζ = 0": [0, 0, 0, 91, 101, 101, 108, 180, 180, 190, 205, 220, 232, 296, 338, 345, 361, 362, 362, 383, 449, 472, 482, 482, 489, 592, 595, 595, 604, 621, 680, 961, 969, 995, 1004, 1004, 1099, 1178, 1197], "ζ = 1/4*": [55, 64, 89, 100, 126, 136, 143, 167, 170, 185, 201, 206, 234, 279, 321, 341, 348, 354, 364, 395, 448, 472, 475, 484, 487, 590, 595, 602, 613, 623, 669, 961, 968, 1003, 1010, 1027, 1092, 1173, 1186], "ζ = 1/2": [71, 98, 101, 114, 134, 141, 144, 166, 172, 193, 215, 220, 251, 262, 292, 331, 340, 342, 354, 406, 445, 460, 472, 488, 491, 595, 598, 612, 614, 632, 650, 964, 966, 1012, 1016, 1053, 1077, 1169, 1175]}, "(ζ, ζ, 0)": {"ζ = 0": [0, 0, 0, 91, 101, 101, 108, 180, 180, 190, 205, 220, 232, 296, 338, 345, 361, 362, 362, 383, 449, 472, 482, 482, 489, 592, 595, 595, 604, 621, 680, 961, 969, 995, 1004, 1004, 1099, 1178, 1197], "ζ = 1/3*": [64, 102, 102, 129, 129, 148, 158, 158, 171, 195, 221, 244, 244, 254, 254, 331, 348, 349, 349, 424, 424, 470, 473, 473, 493, 596, 596, 607, 624, 639, 639, 966, 966, 1015, 1048, 1048, 1053, 1170, 1170], "ζ = 1/2": [71, 98, 101, 114, 134, 141, 144, 166, 172, 193, 215, 220, 251, 262, 292, 331, 340, 342, 354, 406, 445, 460, 472, 488, 491, 595, 598, 612, 614, 632, 650, 964, 966, 1012, 1016, 1053, 1077, 1169, 1175]}, "(0, 0, ζ)": {"ζ = 0": [0, 0, 0, 91, 91, 101, 101, 180, 180, 190, 205, 205, 249, 300, 338, 345, 345, 361, 362, 362, 472, 472, 482, 482, 492, 592, 592, 595, 595, 637, 680, 969, 969, 995, 995, 1004, 1004, 1197, 1267], "ζ = 1/4*": [33, 33, 76, 86, 86, 112, 112, 165, 165, 182, 212, 212, 246, 292, 337, 348, 348, 360, 360, 373, 474, 474, 481, 481, 488, 593, 593, 595, 595, 633, 682, 969, 970, 995, 995, 1004, 1004, 1197, 1267], "ζ = 1/2": [46, 46, 84, 84, 128, 128, 129, 145, 145, 157, 216, 216, 239, 292, 335, 351, 351, 356, 356, 383, 476, 476, 479, 479, 484, 593, 593, 595, 595, 629, 684, 968, 971, 995, 995, 1004, 1004, 1197, 1267]}}, "density_of_states": {"bin_width_cm-1": 100, "percent_of_modes": [6, 21, 10, 13, 14, 5, 10, 0, 0, 5, 10, 4, 1]}, "mean_frequency_cm-1": 482, "mean_frequency_by_element_cm-1": {"Ca": 204, "Mg": 353, "P": 650, "O": 507}, "debye_temperature_of_the_mean_frequency_K": 925, "widest_gap_cm-1": 277, "branch_groups": [{"branches": 25, "range_cm-1": [0, 501], "kinetic_energy_percent": {"O": 57, "Mg": 22, "Ca": 12}}, {"branches": 6, "range_cm-1": [588, 684], "kinetic_energy_percent": {"O": 73, "P": 18}}, {"branches": 2, "range_cm-1": [961, 971], "kinetic_energy_percent": {"O": 91}}, {"branches": 4, "range_cm-1": [995, 1099], "kinetic_energy_percent": {"O": 57, "P": 42}}, {"branches": 2, "range_cm-1": [1169, 1267], "kinetic_energy_percent": {"O": 67, "P": 32}}], "zero_point_energy_meV_per_atom": 89.6, "vibrational_free_energy_meV_per_atom": {"50 K": 89, "100 K": 88, "200 K": 80, "298 K": 66, "600 K": -9, "1000 K": -160}, "vibrational_entropy_J_per_K_mol_atoms": {"50 K": 1.2, "100 K": 4.3, "200 K": 11.0, "298 K": 16.8, "600 K": 30.2, "1000 K": 41.8}, "isochoric_heat_capacity_J_per_K_mol_atoms": {"50 K": 2.6, "100 K": 6.8, "200 K": 12.7, "298 K": 16.4, "600 K": 21.6, "1000 K": 23.6}, "isochoric_specific_heat_at_298_K_J_per_g_K": 0.766, "mean_on_site_force_constant_N_per_m": {"Ca": 115, "Mg": 214, "P": 1051, "O": 352}, "rms_displacement_along_one_axis_at_298_K_Å": {"Ca": 0.093, "Mg": 0.091, "P": 0.082, "O": 0.113}, "rms_displacement_along_one_axis_at_0_K_Å": {"Ca": 0.05, "Mg": 0.052, "P": 0.042, "O": 0.063}, "rms_displacement_by_axis_at_298_K_Å": {"Ca": {"c": 0.091, "perpendicular to c": 0.094}, "Mg": {"c": 0.09, "perpendicular to c": 0.092}, "P": {"c": 0.087, "perpendicular to c": 0.08}, "O": {"c": 0.113, "perpendicular to c": 0.113}}}, "ground_state": {"method": "r²SCAN", "program": "dft", "energy_above_hull_meV_per_atom": 26, "magnetic_order": "none"}, "notes_on_the_results": {"notes": ["The zone's boundary is listed only where a wave doubles the cell. The softest mode there has 48% of its kinetic energy on O, 21% on Mg, 17% on P and 13% on Ca, and moves the atoms mostly perpendicular to c."]}, "run_times": {"this_property": ["r²SCAN single point, 15 runs (13 atoms, 72 k-points): 9 to 19 s each on 4 vCPUs (AMD EPYC), summing to 3.7 min.", "r²SCAN single point, 49 runs (26 atoms, 36 k-points): 5 to 13 s each on 16 vCPUs (AMD EPYC), summing to 7.2 min.", "r²SCAN DFPT permittivity and Born charges with their ground state (13 atoms, 75 k-points, further k-points of its own for the field's response): 11 s on 4 vCPUs (AMD EPYC 9R45).", "phonopy, phonon spectrum and thermal properties from given force constants (13 atoms): 6 s on 4 vCPUs (AMD EPYC).", "phonopy, phonon density of states from given force constants (13 atoms): 4 s on 4 vCPUs (AMD EPYC).", "phonopy, phonon dispersion from given force constants (13 atoms): 1 s on 4 vCPUs (AMD EPYC).", "Together these used 2.2 vCPU-hours."]}}